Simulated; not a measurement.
{"material": "amorphous SiO₂/largely crystalline HfO₂ with an oxide layer of 75% Sc and 25% Y", "family": "dipole layers between amorphous silica and largely crystalline hafnia", "design": {"dopant": "Y", "codopant": "Sc", "share": 75}, "added_cations_1e14_per_cm2": {"Sc": 5.44, "Y": 1.81}, "method": "Learned potentials made this structure. NEP89 quenched the two films, and PET-MAD relaxed them, and then, with every mass set to 25 u, melted the middle of the stack at 5000 K, held it at 3200 K for 4.5 ps, cooled it to 1400 K in 9 ps and then to 100 K, and relaxed it. r²SCAN at 500 eV (PAW, Γ point, dipole correction) then relaxed it for up to 12 steps, towards 0.12 eV/Å. Atoms tagged 0 stayed where the potentials put them, and those tagged 2 moved as one body. The undoped stacks' and crystalline oxides' values were calculated beforehand in the DFT code, with the same PAW files. A threshold shift is the vacuum step of a blank, which is the same stack with a layer of HfO₂, less this stack's.", "check_against_measurements": "This method missed its check: for six elements, differences between mean shifts were 0.32 V off, where 0.25 was allowed and predicting no change gives 0.44. That supports a large change's direction, and not its size. The other quantities are unchecked. Measured with Sc alone, in other stacks: −0.05 V for a whole film of its oxide, with fixed charge taken out (Adachi et al., ECS Transactions 11(4), 157, 2007). Measured with Y alone, in other stacks: −0.14 V for 0.1 nm of its oxide, and −0.22 V for 0.7 nm (Zheng et al., IEEE Transactions on Electron Devices, 2022).", "limits": "There is no silicon channel, gate metal or fixed charge, and the layer was put at the interface by hand. The potentials have no explicit long-range electrostatics. PET-MAD's energies favour large dipoles more than r²SCAN's do, so it probably exaggerates differences between layers. The slab's free faces can set its gap. The melt's height is fixed by an assumed volume for each oxide, which the added thickness mostly repeats.", "note": "This is one small glass. Its step scatters from glass to glass by 0.6 to 1.2 V, depending on the layer, so only the mean of many is a prediction. A state's shares are as the DFT code divides it among the atoms, and another division would give other shares.", "zero_of_the_shifts": "The blank only adds HfO₂ to HfO₂, which should shift nothing, yet its vacuum step lies 0.26 ± 0.05 V from that of the stack with no layer, for an unknown cause. So the zero of these shifts is unsure by about that much, and those from the blank were mostly more negative than the measured ones. This layer's mean shift is negative from the blank and positive from the stack with no layer, so the calculation doesn't show which way it moves a threshold.", "threshold_shift_of_all_cells_V": {"mean": -0.136, "standard_error": 0.066, "cells": 128, "mean_from_the_stack_with_no_layer": 0.129}, "r2SCAN": {"vacuum_step_hafnia_less_silica_eV": -1.7, "slab_gap_eV": 3.996, "highest_filled_state_shares": {"Si": 0.0, "O": 0.95, "Hf": 0.02, "Sc": 0.02, "Y": 0.0}, "lowest_empty_state_shares": {"Si": 0.0, "O": 0.42, "Hf": 0.57, "Sc": 0.01, "Y": 0.0}, "threshold_shift_V": 0.073, "largest_force_left_eV_per_angstrom": 0.966, "dopants": {"Sc": {"effective_coordination_number": 4.73, "oxygen_bond_angstrom": 2.072, "share_of_its_oxygens_on_Si": 0.41, "share_of_its_oxygens_on_Hf": 0.55}, "Y": {"effective_coordination_number": 5.66, "oxygen_bond_angstrom": 2.275, "share_of_its_oxygens_on_Si": 0.36, "share_of_its_oxygens_on_Hf": 0.64}}, "Si_O_Si_bridges": 43, "oxygens_on_one_Si": 10, "O_O_bonds": 0}, "structure_from_the_learned_potentials": {"cell_angstrom": [10.5, 10.5, 29.0], "elements": "Si Si O O Si O O Si O Si Si Si O O O O Si Si O O O O Si O O O O O Si O Si O O O O O Si O Si O Si O O O O O O O O O Si O Si Si Si Si O Si O O O O O Si Si O O O O O O Si O O O O O O Hf O O O O O Hf O O Hf O Hf O O Hf O O O Hf Hf O Hf Hf O O Hf O O O O Hf Hf O Hf Hf Hf O O O O Hf O O O O O O O Hf O Hf Hf O O Hf O O O O Hf Hf Hf O Hf O O Sc Sc O Sc O O Sc O O Sc O O Y O O Sc O Y O O", "tags": "10011110111001011101001010100101101010011100011111101000111000010011101011221221211222222111112112122221121222212121111222111111212221212121112211111111111111111111", "positions_angstrom": [[7.643, 5.257, 14.254], [10.06, 7.42, 6.396], [2.42, 7.739, 7.534], [3.365, 7.859, 9.817], [0.019, 10.392, 11.727], [0.536, 3.385, 9.512], [6.382, 4.717, 10.489], [6.4, 3.985, 6.942], [5.007, 10.079, 10.18], [3.938, 0.059, 11.362], [7.58, 10.354, 12.466], [7.18, 6.887, 6.089], [9.618, 8.591, 7.447], [4.574, 1.038, 12.424], [2.889, 2.609, 8.458], [0.616, 9.764, 10.302], [10.049, 2.889, 10.692], [7.761, 4.388, 9.725], [6.654, 5.325, 5.999], [10.339, 3.986, 11.838], [2.307, 5.9, 5.738], [6.117, 7.909, 5.359], [4.959, 4.913, 11.196], [0.992, 3.598, 6.932], [3.942, 4.306, 10.131], [8.722, 7.001, 5.53], [10.117, 6.508, 12.455], [6.251, 1.048, 8.506], [8.091, 9.01, 7.812], [8.879, 5.521, 15.198], [3.432, 8.661, 8.384], [2.637, 0.745, 10.617], [0.922, 10.241, 13.039], [0.709, 1.144, 8.38], [8.501, 3.003, 10.163], [4.889, 4.062, 7.512], [9.332, 5.247, 11.856], [2.571, 5.163, 8.213], [4.986, 8.916, 5.984], [2.176, 6.974, 12.292], [1.65, 0.195, 9.415], [2.997, 9.53, 15.218], [0.806, 8.001, 5.492], [0.138, 6.085, 7.156], [6.625, 2.439, 6.361], [6.834, 6.635, 13.788], [7.105, 0.681, 11.146], [8.112, 4.718, 12.8], [10.294, 1.446, 11.303], [8.769, 5.534, 10.339], [3.402, 7.634, 11.424], [2.778, 10.134, 8.377], [0.985, 6.58, 13.338], [1.266, 2.675, 8.267], [3.678, 4.028, 8.578], [6.469, 0.862, 6.881], [4.598, 6.48, 11.656], [6.239, 8.139, 14.033], [7.43, 0.788, 13.793], [7.447, 4.266, 8.141], [7.717, 10.283, 6.825], [4.834, 8.659, 7.59], [3.55, 8.438, 5.297], [6.495, 0.061, 9.776], [1.484, 5.181, 6.987], [7.299, 7.582, 7.575], [3.576, 9.107, 12.036], [7.61, 9.459, 9.296], [9.058, 9.783, 12.135], [5.354, 0.035, 5.956], [6.994, 8.722, 15.363], [2.321, 7.546, 5.919], [1.402, 0.007, 16.964], [5.374, 8.244, 19.593], [3.707, 4.451, 23.652], [6.152, 7.945, 23.7], [7.569, 1.025, 20.11], [6.472, 6.194, 21.887], [7.589, 0.946, 22.167], [0.821, 2.49, 15.862], [3.751, 6.19, 21.691], [0.994, 2.391, 18.874], [0.183, 7.4, 19.25], [9.006, 9.693, 21.69], [7.59, 4.445, 22.173], [8.96, 7.946, 23.648], [3.706, 0.946, 23.642], [2.341, 7.943, 22.169], [6.148, 0.941, 23.692], [1.56, 5.953, 18.781], [2.628, 0.756, 20.04], [3.296, 3.166, 17.437], [8.455, 9.867, 19.479], [10.249, 10.259, 18.89], [8.954, 0.948, 23.644], [5.396, 6.903, 16.651], [10.479, 1.404, 17.218], [10.254, 6.193, 23.276], [6.334, 3.362, 17.348], [2.341, 4.445, 22.174], [5.006, 9.691, 23.271], [6.471, 2.696, 21.885], [1.226, 9.694, 21.889], [2.133, 3.936, 15.568], [1.043, 5.126, 17.03], [6.151, 4.44, 23.703], [1.63, 7.66, 17.141], [9.0, 2.699, 21.691], [5.003, 6.192, 23.279], [2.338, 0.945, 22.172], [3.75, 2.701, 21.693], [4.897, 6.314, 19.824], [7.592, 7.943, 22.173], [6.545, 2.788, 19.127], [1.222, 6.193, 21.882], [10.317, 4.908, 19.411], [3.69, 5.359, 15.586], [2.58, 8.165, 20.007], [9.852, 3.054, 19.772], [8.958, 4.451, 23.649], [3.754, 9.691, 21.687], [1.221, 2.694, 21.882], [4.985, 4.081, 19.541], [6.644, 6.081, 18.837], [7.909, 4.228, 20.052], [2.338, 4.47, 20.084], [3.164, 2.715, 19.388], [7.365, 9.78, 17.786], [10.253, 9.693, 23.278], [8.746, 6.22, 19.399], [0.902, 7.941, 23.699], [0.897, 0.945, 23.701], [5.003, 2.694, 23.278], [5.633, 0.998, 15.777], [0.901, 4.441, 23.699], [4.964, 1.348, 19.147], [3.71, 7.944, 23.641], [1.415, 9.055, 18.568], [10.252, 2.694, 23.276], [7.406, 0.109, 15.814], [7.978, 8.003, 20.059], [4.274, 9.94, 19.647], [6.477, 9.692, 21.879], [9.0, 6.196, 21.691], [4.844, 5.704, 14.022], [10.3, 6.457, 16.132], [1.302, 5.232, 14.191], [6.847, 7.734, 17.571], [9.379, 0.312, 15.923], [3.585, 9.478, 17.856], [1.087, 9.655, 14.877], [6.35, 4.411, 14.787], [8.761, 6.929, 17.492], [3.604, 7.846, 16.235], [4.686, 7.753, 14.269], [8.864, 2.315, 18.261], [3.525, 0.898, 16.334], [4.854, 4.19, 12.624], [3.617, 6.097, 18.358], [4.978, 4.794, 17.181], [3.453, 2.579, 14.828], [5.416, 2.302, 13.858], [0.636, 7.669, 14.543], [6.61, 9.057, 12.76]]}, "structure_after_r2SCAN": {"cell_angstrom": [10.5, 10.5, 29.0], "elements": "Si Si O O Si O O Si O Si Si Si O O O O Si Si O O O O Si O O O O O Si O Si O O O O O Si O Si O Si O O O O O O O O O Si O Si Si Si Si O Si O O O O O Si Si O O O O O O Si O O O O O O Hf O O O O O Hf O O Hf O Hf O O Hf O O O Hf Hf O Hf Hf O O Hf O O O O Hf Hf O Hf Hf Hf O O O O Hf O O O O O O O Hf O Hf Hf O O Hf O O O O Hf Hf Hf O Hf O O Sc Sc O Sc O O Sc O O Sc O O Y O O Sc O Y O O", "tags": "10011110111001011101001010100101101010011100011111101000111000010011101011221221211222222111112112122221121222212121111222111111212221212121112211111111111111111111", "positions_angstrom": [[7.848, 5.556, 14.206], [10.06, 7.42, 6.396], [2.42, 7.739, 7.534], [3.38, 7.938, 9.824], [0.161, 10.64, 11.803], [0.55, 3.457, 9.464], [6.481, 5.032, 10.391], [6.4, 3.985, 6.942], [5.099, 10.164, 10.262], [4.005, 0.228, 11.368], [7.714, 10.649, 12.428], [7.18, 6.887, 6.089], [9.618, 8.591, 7.447], [4.63, 1.249, 12.399], [2.889, 2.609, 8.458], [0.69, 9.91, 10.41], [10.119, 3.09, 10.722], [7.841, 4.562, 9.679], [6.654, 5.325, 5.999], [10.476, 4.269, 11.765], [2.307, 5.9, 5.738], [6.117, 7.909, 5.359], [5.053, 5.151, 11.078], [0.992, 3.598, 6.932], [4.038, 4.408, 10.095], [8.722, 7.001, 5.53], [10.24, 6.796, 12.33], [6.251, 1.048, 8.506], [8.091, 9.01, 7.812], [9.088, 5.707, 15.17], [3.432, 8.661, 8.384], [2.72, 0.878, 10.573], [1.095, 10.53, 13.09], [0.709, 1.144, 8.38], [8.549, 3.21, 10.259], [4.889, 4.062, 7.512], [9.459, 5.523, 11.733], [2.571, 5.163, 8.213], [4.986, 8.916, 5.984], [2.32, 7.102, 12.28], [1.704, 0.259, 9.43], [3.358, 9.881, 15.278], [0.806, 8.001, 5.492], [0.138, 6.085, 7.156], [6.625, 2.439, 6.361], [7.135, 7.018, 13.832], [7.255, 0.863, 11.045], [8.249, 5.054, 12.714], [10.423, 1.68, 11.367], [8.892, 5.728, 10.202], [3.495, 7.82, 11.421], [2.778, 10.134, 8.377], [1.079, 6.79, 13.262], [1.266, 2.675, 8.267], [3.678, 4.028, 8.578], [6.469, 0.862, 6.881], [4.743, 6.719, 11.58], [6.491, 8.509, 14.029], [7.513, 1.164, 13.685], [7.447, 4.266, 8.141], [7.717, 10.283, 6.825], [4.834, 8.659, 7.59], [3.55, 8.438, 5.297], [6.568, 0.112, 9.784], [1.484, 5.181, 6.987], [7.299, 7.582, 7.575], [3.592, 9.29, 12.044], [7.629, 9.465, 9.301], [9.206, 10.068, 12.254], [5.354, 0.035, 5.956], [7.218, 9.26, 15.285], [2.321, 7.546, 5.919], [1.204, 0.367, 16.595], [5.525, 9.12, 19.458], [4.036, 5.318, 23.6], [6.481, 8.812, 23.647], [7.824, 1.792, 20.047], [6.801, 7.06, 21.835], [7.918, 1.812, 22.115], [1.452, 2.775, 15.912], [4.08, 7.057, 21.639], [1.328, 3.109, 18.74], [0.399, 8.165, 19.137], [9.335, 10.56, 21.638], [7.918, 5.311, 22.121], [9.289, 8.813, 23.596], [4.035, 1.813, 23.59], [2.669, 8.809, 22.117], [6.476, 1.808, 23.64], [1.852, 6.745, 18.683], [2.939, 1.705, 20.103], [3.683, 3.866, 17.338], [8.657, 10.646, 19.383], [10.474, 11.031, 18.792], [9.282, 1.814, 23.592], [5.787, 7.328, 16.499], [10.606, 2.043, 17.215], [10.583, 7.06, 23.224], [6.758, 4.058, 17.343], [2.67, 5.312, 22.121], [5.334, 10.558, 23.219], [6.8, 3.562, 21.833], [1.555, 10.561, 21.837], [2.432, 4.493, 15.548], [1.362, 5.71, 16.991], [6.48, 5.307, 23.651], [1.951, 8.272, 17.073], [9.328, 3.566, 21.639], [5.332, 7.059, 23.227], [2.666, 1.812, 22.12], [4.079, 3.568, 21.64], [5.156, 7.168, 19.705], [7.921, 8.81, 22.121], [6.963, 3.595, 19.15], [1.55, 7.06, 21.83], [10.63, 5.721, 19.329], [3.884, 5.992, 15.43], [2.778, 8.959, 19.931], [10.349, 3.864, 19.772], [9.287, 5.318, 23.597], [4.082, 10.558, 21.634], [1.549, 3.561, 21.83], [5.319, 4.916, 19.37], [6.957, 6.972, 18.844], [8.211, 5.111, 20.038], [2.674, 5.296, 20.003], [3.548, 3.529, 19.324], [7.638, 10.37, 17.67], [10.582, 10.56, 23.226], [9.04, 7.022, 19.383], [1.231, 8.808, 23.647], [1.225, 1.812, 23.648], [5.331, 3.561, 23.226], [5.653, 1.523, 15.72], [1.23, 5.308, 23.647], [5.304, 2.212, 19.218], [4.038, 8.811, 23.589], [1.6, 9.759, 18.418], [10.58, 3.561, 23.224], [7.431, 0.763, 15.764], [8.284, 8.827, 20.028], [4.496, 10.854, 19.598], [6.805, 10.559, 21.827], [9.328, 7.062, 21.638], [5.112, 6.038, 13.856], [10.456, 6.784, 16.059], [1.35, 5.467, 14.143], [7.196, 8.335, 17.335], [9.036, 1.731, 16.083], [3.452, 10.729, 17.966], [1.463, 9.806, 14.852], [6.513, 4.755, 14.689], [9.078, 7.523, 17.356], [3.916, 8.044, 16.064], [4.937, 8.088, 14.147], [9.211, 3.166, 18.403], [3.423, 1.496, 16.099], [5.021, 4.47, 12.516], [3.916, 6.911, 18.204], [5.294, 5.311, 17.118], [3.754, 3.228, 14.698], [5.565, 2.65, 13.685], [0.795, 7.903, 14.456], [6.769, 9.351, 12.686]]}, "run_times": ["melt and quench of 2 cells with the learned potential PET-MAD, 64 runs (164 atoms): 3,015 to 5,520 s each on 4 vCPUs (AMD EPYC, Intel Xeon).", "r²SCAN relaxation, 128 runs (164 atoms): 101 to 997 s each on 16 vCPUs (AMD EPYC, Intel Xeon).", "HSE06 single point, 4 runs (164 atoms): 421 to 898 s each on 16 vCPUs (AMD EPYC, Intel Xeon)."]}